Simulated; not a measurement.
{"formula": "Tl2US3", "space_group": "P2_1/m", "property": "magnetic ordering temperature, exchange couplings and magnons", "method": {"name": "r²SCAN linear response, with a classical Monte Carlo", "program": "The DFT code and UppASD 6.0.2", "known_error": "Our tests had too few crystals with such spins to give its error."}, "notes": ["These values belong to the calculated collinear order, which may well not be the real one, and another order would have others.", "The spins are turned slightly, with all the electrons free to relax, and the energy is mapped on E = −Σ J e·e over pairs of unit vectors, so a positive J favours parallel spins.", "The response is on a k-mesh of 48 points, with 252 empty bands and a smearing of 0.05 eV.", "The Curie–Weiss temperature is much rougher than an ordering temperature, and can have the wrong sign where couplings compete.", "With the same couplings, quantum spins S would have mean-field and Curie–Weiss temperatures (S + 1)/S times as large as these classical ones.", "The remaining notes are on the crystal's structure and ground state.", "A partly filled 5f shell has several states in r²SCAN, and a calculation can end in one that is up to 0.1 eV per atom above the lowest, with another gap and another ranking of the magnetic orders.", "The ground state's moments on uranium are the spins alone, without the orbital moments that spin–orbit coupling brings. The real moments on uranium, and their order, may be quite different, or they may vanish.", "r²SCAN puts the filled 5f levels of uranium too high and the empty ones too low, so the real gap may be much wider than r²SCAN's.", "The ground state's two gaps alone don't show whether spin–orbit coupling has inverted the bands.", "With spin–orbit coupling a gap in r²SCAN+rVV10 is usually too narrow, unless the bands are inverted, so it needn't be nearer the real one than the gap without.", "r²SCAN+rVV10 can choose the wrong magnetic order, or give one to a crystal that really has none."], "caution": "Some of these results are doubtful; see the notes after them.", "structure": {"cell": {"a": 7.893, "b": 4.107, "c": 10.344, "beta": 94.41}, "sites": [["Tl", "2e", 0.0616, 0.25, 0.1637], ["Tl", "2e", 0.759, 0.25, 0.5045], ["U", "2e", 0.4203, 0.25, 0.8318], ["S", "2e", 0.1319, 0.25, 0.6912], ["S", "2e", 0.4538, 0.25, 0.3006], ["S", "2e", 0.6926, 0.25, 0.0146]], "relaxed_in": "r²SCAN+rVV10", "starting_structure": "a calculated one, made by putting other elements into a structure from the Materials Project or the Crystallography Open Database and relaxing it with the learned potential PET-OMat"}, "values": {"neel_temperature_K": null}, "ground_state": {"method": "r²SCAN+rVV10", "program": "dft", "energy_above_hull_meV_per_atom": 15, "magnetic_order": "antiferromagnetic"}, "notes_on_the_results": {"notes": ["Because of the f moments of U, none of the figures below is given as a value.", "In this calculation it is an insulator. Its spins are U 1.99 μB, with what they induce around them. Spin–orbit coupling is left out, and the functional describes the f moments of U badly, so what follows may be far from the truth.", "The chief couplings in meV, each with the first atom's number of such neighbours and how their spins lie: U–U +6.20 (2 at 4.11 Å, parallel), +0.48 (2 at 4.15 Å, opposed), −0.09 (2 at 7.89 Å, opposed), +0.14 (2 at 8.21 Å, parallel), −0.05 (2 at 9.40 Å, opposed).", "All of one atom's couplings add up to: U +11.9 meV. In such a sum each counts as positive where it favours this order. The model fades them out between 7 and 14 Å, and each sum is of the faded ones, though the chief couplings are given whole. In the model, parallel spins lie 0.66 meV per spin below this order, with the structure held.", "Cooled in UppASD, the model ends in another collinear order, 1.1 meV per spin below this order. That gain is 15.4% of the cooled state's energy. In that state the U–U pairs at 4.15 Å that are opposed in this order have a mean cosine of +1.00, and the U–U pairs at 9.88 Å that are parallel in this order have a mean cosine of −1.00.", "In a classical Monte Carlo (UppASD) the cooled state orders at 16 K, against 55 K in mean field. That state isn't the collinear order that was calculated. Its couplings of over a twentieth of the strongest join the spins only into chains. The Monte Carlo's figure then rests on what little holds the order together, and on the shape of the sample that was simulated, so it isn't given as a value. Whether and where the real crystal orders would also depend on quantum fluctuations and on the anisotropy, which is left out. The Curie–Weiss temperature is +51 K for these classical spins.", "In our tests this response put near neighbours' couplings up to about 4 meV too far in favour of the order that it started from. With couplings as weak as these, that can decide whether the order is stable, and raise its temperature and its magnons' energies and speeds."]}, "run_times": {"this_property": ["r²SCAN single point (24 atoms, 24 k-points, spin-polarised, light settings): 16 s on 16 vCPUs (Intel Xeon).", "r²SCAN single point with exchange couplings (24 atoms, 48 k-points, spin-polarised): 23 min on 32 vCPUs (Intel Xeon).", "UppASD, classical Heisenberg Monte Carlo temperature scan with the model's ground state (4 spins and 136 couplings per cell, supercells of some thousands of spins): 40 s on 16 vCPUs (AMD EPYC).", "Together these used 12 vCPU-hours."]}}